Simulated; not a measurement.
{"formula": "SrCuNb2O6F", "space_group": "I-4m2", "property": "band gap", "method": {"name": "HSE06, without phonons or spin–orbit coupling, but for the values that name the coupling", "program": "dft", "known_error": "In our tests on nine compounds of Cu with an early transition metal, HSE06 was usually too wide, by 0.3 eV on average, and in two such oxides of Ag it was within 0.25."}, "notes": ["HSE06's band edges were sought on its k-mesh, at points where the ground state's bands lie at or near their edges, and where its own levels pointed to a narrower gap. So a place that symmetry doesn't fix is usually taken from those bands, and is only rough.", "The change that spin–orbit coupling makes to the gap is from HSE06 made self-consistent with it.", "Coordinates of k are in the reciprocal axes of the conventional cell.", "The remaining notes are on the crystal's structure and ground state.", "r²SCAN binds monovalent Cu in oxides too weakly against divalent Cu and the metal, by about 0.1 eV for each Cu atom in our test against measurement. So it makes Cu₂O unstable against CuO and Cu, though the real one is stable."], "structure": {"cell": {"a": 3.817, "c": 19.97}, "sites": [["Sr", "2a", 0, 0, 0], ["Cu", "2c", 0, 0.5, 0.25], ["Nb", "4e", 0, 0, 0.3779], ["O", "4e", 0, 0, 0.2879], ["O", "4f", 0, 0.5, 0.0934], ["O", "4f", 0, 0.5, 0.5965], ["F", "2b", 0, 0, 0.5]], "relaxed_in": "r²SCAN", "starting_structure": "a calculated one from the Materials Project"}, "values": {"band_gap_eV": 1.33, "gap_type": "indirect", "valence_top_at": "near k = (0.14, 0.14, 0)", "conduction_bottom_at": "zone-boundary point k = (0, 0, 1)", "least_direct_gap_eV": 1.43, "least_direct_gap_at": "Γ", "band_gap_with_spin_orbit_eV": 1.28, "least_direct_gap_with_spin_orbit_eV": 1.41}, "ground_state": {"method": "r²SCAN", "program": "dft", "energy_above_hull_meV_per_atom": 60, "band_gap_eV": 0.2, "magnetic_order": "none"}, "run_times": {"this_property": ["HSE06 single point with band energies (11 atoms, 147 k-points, bands at 5 k-points): 29 s on 16 vCPUs (AMD EPYC).", "r²SCAN+SOC single point with band energies (11 atoms, 100 k-points, with a search for the band edges over many further k-points): 10 s on 16 vCPUs (AMD EPYC).", "HSE06+SOC single point with band energies (11 atoms, 147 k-points, bands at 2 k-points): 3.3 min on 16 vCPUs (AMD EPYC).", "Together these used 63 vCPU-minutes."]}}